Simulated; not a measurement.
{"formula": "ScAg5Zn6", "space_group": "Immm", "property": "Bader charges", "method": {"name": "r²SCAN, with Bader's analysis of the density", "program": "our DFT code", "known_error": "In our tests on over 100 crystals, our DFT code's and VASP's mean charges of an element differed by 0.01 e in the median, and by about 0.3 e at most, in perchlorates, where our DFT code's match a calculation with all the electrons."}, "notes": ["Sites are numbered by element in the order of the structure's list, and are given only where an element's atoms differ by 0.05 e or more.", "A Bader charge is not an oxidation state: in a salt it's usually smaller, and in an alloy it also counts how the atoms share the space.", "Our own script averages the atoms' charges, and gives any maximum of the density on a bond between two like atoms of a non-metal or metalloid to those atoms.", "Electrons between the atoms, as in an electride, count as an atom's unless the density has a maximum there."], "structure": {"cell": {"a": 4.238, "b": 7.571, "c": 11.982}, "sites": [["Sc", "2a", 0, 0, 0], ["Ag", "2d", 0.5, 0, 0.5], ["Ag", "4i", 0, 0, 0.3224], ["Ag", "4j", 0.5, 0, 0.1606], ["Zn", "4h", 0, 0.2337, 0.5], ["Zn", "8l", 0, 0.2641, 0.1682]], "relaxed_in": "r²SCAN", "starting_structure": "a calculated one from the Alexandria database"}, "values": {"mean_charges_e": {"Sc": 1.48, "Ag": -0.38, "Zn": 0.07}, "charges_of_unlike_sites_e": {"Ag1": -0.33, "Ag2": -0.25, "Ag3": -0.53, "Zn1": 0.0, "Zn2": 0.1}, "mean_basin_volumes_Å3": {"Sc": 11.4, "Ag": 18.5, "Zn": 14.8}}, "ground_state": {"method": "r²SCAN", "program": "our DFT code", "energy_above_hull_meV_per_atom": 68, "magnetic_order": "none"}, "run_times": {"this_property": ["Our DFT code, r²SCAN single point with Bader charges (12 atoms, 480 k-points): 13 s on 16 vCPUs (AMD EPYC)."]}}